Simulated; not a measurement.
{"step": "HCl* → Cl* + H*", "face": "CoSi(100)", "about": "Part of a network of reactions for the thermal atomic layer deposition of CoSi on itself. The slab was cut from the crystal at rev-vdW-DF2's lattice (a = 4.419 Å), and is 7.5 Å thick, with its lowest 50% of atoms held and Co and Si outermost. In rev-vdW-DF2 it had the lowest surface energy, by only 1 to 3%, of 29 endings of 6 low-index faces that aren't polar, each in its smallest cell, at chemical potentials midway between those of the film's equilibria with its two neighbouring solids. In rev-vdW-DF2's tests of this slab with Cl, CO and an adatom, a finer k-mesh than the energies' moved an energy of adsorption by up to 0.008 eV (0.5%), a wider cell (where the site was the same) by 0.005 eV (0.3%), and more held layers by 0.01 eV (0.7%), where the percentages are of those energies' mean size. The clean slab has no moment in rev-vdW-DF2, but r²SCAN+rVV10 has a magnetic state that is 20 meV an atom lower, which isn't used.", "method": "Plane-wave PAW DFT in our DFT code. rev-vdW-DF2 made the structures and vibrations, from starts that learned potentials proposed, and r²SCAN+rVV10, optB88-vdW and RPBE are single points on those structures. optB88-vdW is close kin to rev-vdW-DF2, so their agreement shows little, and RPBE has no dispersion, so it binds large fragments too weakly. A star marks what is adsorbed. Each fragment is alone in its cell on a clean face, where a film that grows is crowded and rough. Energies are electronic, with no zero-point energy unless they say so. The slab is Co48Si48, with its lowest 48 atoms held, in a cell of 1.17 nm² by 22.5 Å, with a dipole correction. Its k-mesh is 2×2 shifted for structures and 3×3 for energies, which are extrapolated from a Gaussian smearing of 0.2 eV. Each energy had a search for lower electronic states. rev-vdW-DF2's also tested for a magnet, and the other methods have spin only where it found one. Wavenumbers are with the slab held still, so by the reduced mass the stretch of a bond to one of its atoms is too low, by up to about half where that atom is much the lighter. Reactants and products are each at their lowest found, and apart, from runs that aren't among those timed here. Free molecules and solids were relaxed in rev-vdW-DF2 too, in cells and meshes of their own, and each method has one cutoff for them and the slab. Atoms count as bonded within 1.22 times the sum of their covalent radii plus 0.1 Å, and hollows of different stacking aren't told apart.", "search": "The learned potential PET-MAD began 18 scans and 40 guesses with the bonds half made, and refined the lowest, which it also tried at 24 other places. Another learned potential climbed from 32 copies of the lowest tops. DFT tried 3 of the lowest paths, and a lower one may exist. Moves between sites and conformers are taken to be faster than the step. One calculator jumped between all these structures, which is the likely cause of any warning on its trajectory's energy.", "known_errors": ["Against 15 barriers of small molecules on Ru, Rh, Ir and NiAl, derived from measurements (three are those of functionals that match molecular beams, one of them RPBE), the mean absolute error was 0.41 eV (46% of the mean size) in rev-vdW-DF2, 0.50 (55%) in r²SCAN+rVV10, 0.35 (39%) in optB88-vdW and 0.16 (18%) in RPBE. On average rev-vdW-DF2 put the 7 from the gas 0.56 eV (77%) too low, the 5 splittings on the surface 0.29 eV (31%) too low and the 3 recombinations 0.28 eV (22%) too high. In rev-vdW-DF2, 29 differences between them of over 0.2 eV (0.87 on average) were 58% off, and 86% had the right sign. So rev-vdW-DF2 missed our pass mark (0.2 eV and 25%, with differences under 50% off and 85% right in sign). RPBE met it. Trends between faces are barely tested. No measured case had a halogen, a precursor or a large ligand, or was on Mo or a silicide.", "A random 162 steps were searched again on PET-MAD alone, about three times as hard and from another seed. In rev-vdW-DF2 its top was over 0.1 eV lower (about 14% of a typical barrier) in 24, and that much higher in 11. Only 10 of the lower ones were converged saddles that lead to the products, and those were at most 0.5 eV lower.", "As a test of the program alone, VASP made r²SCAN+rVV10 single points on the same structures for 1099 steps of smaller fragments without spin. Its barriers differed from our DFT code's by a mean 0.004 eV (0.6% of their mean size), and by at most 0.03."], "outcome": "The top is a saddle that was converged on DFT's forces, with a negative curvature along its mode. DFT relaxations from its two sides gave the structures before and after it. Those could stop at 0.05 eV/Å, so either may be a shelf and no true minimum.", "top_above_the_reactants_eV": {"rev-vdW-DF2": 0.09, "r²SCAN+rVV10": 0.09, "optB88-vdW": 0.13, "RPBE": 0.11, "range": "0.04 eV, 38% of their mean size (0.04 eV without RPBE)"}, "top_above_the_free_molecule_eV": {"rev-vdW-DF2": -0.37, "r²SCAN+rVV10": -0.48, "optB88-vdW": -0.34, "RPBE": 0.07, "range": "0.55 eV, 175% of their mean size (0.14 eV without RPBE)", "signs": "differ, but only by RPBE's"}, "reaction_energy_eV": {"rev-vdW-DF2": -0.93, "r²SCAN+rVV10": -0.99, "optB88-vdW": -0.93, "RPBE": -0.89, "range": "0.10 eV, 11% of their mean size (0.06 eV without RPBE)", "signs": "agree"}, "rates": {"about": "By transition-state theory, at kT/h over the highest in free energy of the top and the two sides, with no tunnelling, diffusion or count of equivalent paths. Where two fragments meet, a constant is per site, and is to be multiplied by both coverages. The adsorbate's atoms vibrate harmonically on a rigid slab, with imaginary modes and those under 50 cm⁻¹ raised to that, which understates the entropy of what is loosely bound.", "°C": [200, 300, 400], "forward": {"rev-vdW-DF2_zero_point_change_to_the_top_eV": -0.1, "rev-vdW-DF2_prefactor_over_the_top_at_300_°C_per_s": "4.0e+12", "log10_rate_constant_per_s": {"rev-vdW-DF2": [12.7, 12.7, 12.7], "r²SCAN+rVV10": [12.7, 12.7, 12.7], "optB88-vdW": [12.3, 12.4, 12.4], "RPBE": [12.5, 12.5, 12.6], "range": [0.4, 0.3, 0.3], "range_without_RPBE": [0.4, 0.3, 0.3]}}, "backward": {"rev-vdW-DF2_zero_point_change_to_the_top_eV": -0.08, "rev-vdW-DF2_prefactor_over_the_top_at_300_°C_per_s": "4.1e+13", "log10_rate_constant_per_s": {"rev-vdW-DF2": [3.5, 5.3, 6.6], "r²SCAN+rVV10": [2.8, 4.8, 6.1], "optB88-vdW": [3.1, 5.0, 6.3], "RPBE": [3.7, 5.5, 6.8], "range": [0.9, 0.7, 0.7], "range_without_RPBE": [0.7, 0.5, 0.5]}}, "from_the_gas": {"about": "Of an ideal gas that is trapped at every collision, and then either leaves or takes this step, on 15 sites a nm².", "collisions_per_site_and_s_at_10_Pa": [13000.0, 12000.0, 11000.0], "log10_chance_per_collision": {"rev-vdW-DF2": [0.0, 0.0, 0.0], "r²SCAN+rVV10": [0.0, 0.0, 0.0], "optB88-vdW": [0.0, 0.0, 0.0], "RPBE": [-2.1, -2.0, -1.9], "range": [2.1, 2.0, 1.9], "range_without_RPBE": [0.0, 0.0, 0.0]}}}, "in_rev-vdW-DF2": {"apart": {"HCl*": "Cl to 1 Co", "Cl*": "Cl to 1 Co and 1 Si", "H*": "H to 1 Co and 1 Si"}, "along_the_path": {"before": {"eV_against_the_top_on_the_structures_mesh": -0.1, "parting_Cl1–H2_Å": 1.3, "bonded": "Cl to 1 Co"}, "top": {"eV_against_the_top_on_the_structures_mesh": 0.0, "parting_Cl1–H2_Å": 1.53, "bonded": "Cl to 1 Co; H to 1 Co"}, "after": {"eV_against_the_top_on_the_structures_mesh": -0.8, "parting_Cl1–H2_Å": 3.1, "bonded": "Cl to 1 Co and 1 Si; H to 2 Co"}}, "at_the_top": {"bonds_to_the_slab_Å": {"Cl1–Co(s)": [2.37], "H2–Co(s)": [1.69]}, "own_bonds_Å": {"Cl1–H2": 1.53}, "bader_charge_e": -0.24, "bader_charges_e": {"Cl1": -0.39, "H2": 0.14}, "work_function_eV": {"clean": 4.79, "with_it": 5.01}, "d_band_centre_of_the_bonded_atoms_when_clean_eV": -1.05, "largest_move_of_a_slab_atom_Å": 0.12, "wavenumbers_cm-1": "244i 51 69 183 362 1262", "structure_Å": "Cl1 0.00 0.00 2.37; H2 0.87 -0.36 1.16; Co(s) -0.39 -0.26 0.04"}}, "notes": ["No barrier was sought between the gas and its adsorbed state."], "run_times": ["a search for a fragment's poses with the learned potential PET-MAD (98 atoms): 253 s on 16 vCPUs (AMD EPYC).", "a search for a step's saddles with the learned potential PET-MAD (98 atoms): 1,166 s on 16 vCPUs (AMD EPYC).", "rev-vdW-DF2 search for a saddle and its ends in our DFT code, with the learned potential PET-MAD choosing the steps, 2 runs (98 atoms): 647 to 778 s each on 16 vCPUs (AMD EPYC).", "rev-vdW-DF2 relaxation of a slab in our DFT code (96 atoms): 26 s on 16 vCPUs (AMD EPYC).", "rev-vdW-DF2 single point on a slab in our DFT code, with a search for lower electronic states, 3 runs (96 to 98 atoms): 20 to 685 s each on 16 vCPUs (AMD EPYC).", "r²SCAN+rVV10 single point on a slab in our DFT code, with a search for lower electronic states, 2 runs (96 to 98 atoms): 140 to 181 s each on 16 vCPUs (AMD EPYC).", "optB88-vdW single point on a slab in our DFT code, with a search for lower electronic states, 2 runs (96 to 98 atoms): 38 to 78 s each on 16 vCPUs (AMD EPYC).", "RPBE single point on a slab in our DFT code, with a search for lower electronic states, 2 runs (96 to 98 atoms): 33 to 47 s each on 16 vCPUs (AMD EPYC).", "searches for saddles and their ends with a learned potential, and not DFT (98 atoms): 21 s on one shared H100.", "rev-vdW-DF2 force constants of an adsorbate by finite differences in our DFT code (98 atoms): 215 s on 16 vCPUs (AMD EPYC)."]}